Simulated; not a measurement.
{"formula": "Pb2Te3", "space_group": "C2/c", "property": "orbital make-up of the electronic states", "method": {"name": "r²SCAN+rVV10, with Löwdin's projections of the states", "program": "our DFT code", "known_error": "In our tests on 61 crystals, our DFT code and VASP agreed within 0.05 eV on a centre and 1 point on a share nine times in ten, but another choice of orbitals often changes a share by 10 to 60% of itself, and typically moves a centre by 0.1 eV, or by 0.3 for an early metal's d and 0.7 for a metal's p."}, "notes": ["Our DFT code projects the states on free atoms' orbitals, made orthogonal by Löwdin's method, and our own script averages over energy, so counts and shares are approximate.", "A shell's centre is the mean energy of the middle 80% of its filled states, over all its element's atoms, and its marks are the means around their 10% and 90% points. Its count includes its share of the bonds, so a formally empty shell has one too.", "Energies are from the valence-band top, and states are counted down to −17 eV. A shell may have gaps between its marks, so its centre is a mean and needn't be a level. Weight in a distant band can pull a mark far out, and the centre too.", "The shares of the highest filled and the lowest empty state are means over any states that are degenerate with them. Those within 0.3 eV can differ, since a flatter band nearby can outweigh that state.", "The rest of the states lies in shells that aren't named, such as most elements' outer s, or in no orbital, as between the atoms.", "These states are calculated without spin–orbit coupling, which would split Pb 6p and Te 5p, and could mix or swap the make-up of the band edges.", "The remaining notes are on the crystal's structure and ground state.", "The ground state's two gaps alone don't show whether spin–orbit coupling has inverted the bands.", "Without spin–orbit coupling, the gap in r²SCAN+rVV10 of a compound of Pb, Bi or Po can be far wider than the real one, as it is in PbTe and Bi₂Te₃.", "With spin–orbit coupling a gap in r²SCAN+rVV10 is usually too narrow, unless the bands are inverted, so it needn't be nearer the real one than the gap without."], "structure": {"cell": {"a": 10.851, "b": 6.929, "c": 9.531, "beta": 108.24}, "sites": [["Pb", "8f", 0.1175, 0.1962, 0.1204], ["Te", "4e", 0, 0.8515, 0.25], ["Te", "8f", 0.166, 0.4003, 0.4332]], "relaxed_in": "r²SCAN+rVV10", "starting_structure": "a calculated one from the Alexandria database"}, "values": {"filled_shells": {"Pb 6s": {"electrons_per_atom": 1.9, "centre_eV": -7.87, "lower_mark_eV": -10.3, "upper_mark_eV": -2.7}, "Pb 6p": {"electrons_per_atom": 1.8, "centre_eV": null, "lower_mark_eV": null, "upper_mark_eV": -1.3}, "Te 5s": {"electrons_per_atom": 1.8, "centre_eV": -10.95, "lower_mark_eV": -12.6, "upper_mark_eV": -7.3}, "Te 5p": {"electrons_per_atom": 4.3, "centre_eV": -2.43, "lower_mark_eV": -5.5, "upper_mark_eV": -0.7}}, "shares_within_0.3_eV_of_the_valence_band_top_percent": {"Te 5p": 81, "Pb 6s": 11, "Pb 6p": 6, "Te 5s": 1, "the rest": 1}, "shares_within_0.3_eV_of_the_conduction_band_bottom_percent": {"Te 5p": 52, "Pb 6p": 34, "Te 5s": 9, "Pb 6s": 1, "the rest": 4}, "shares_of_the_highest_filled_state_percent": {"Te 5p": 84, "Pb 6s": 13, "Pb 6p": 2, "the rest": 1}, "shares_of_the_lowest_empty_state_percent": {"Te 5p": 50, "Pb 6p": 30, "Te 5s": 15, "Pb 6s": 2, "the rest": 3}}, "ground_state": {"method": "r²SCAN+rVV10", "program": "our DFT code", "energy_above_hull_meV_per_atom": 78, "magnetic_order": "none"}, "notes_on_the_results": {"notes": ["Part of Pb 6p lies far down, among the s bands, which pull its lower mark down to −10.6 eV, and can pull its centre too, which comes out at −3.53 eV, so neither is given as a value."]}, "run_times": {"this_property": ["Our DFT code, r²SCAN+rVV10 single point with density of states (10 atoms, 100 k-points, 600-point k-mesh for the density of states): 33 s on 16 vCPUs (AMD EPYC)."]}}